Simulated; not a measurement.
{"formula": "Li6GeBr8", "space_group": "Fm-3m", "property": "spin–orbit splittings at the band edges", "method": {"name": "r²SCAN with spin–orbit coupling", "program": "dft", "known_error": "In our tests on 11 semiconductors with no atom heavier than tellurium, r²SCAN's split-off energies were typically 5% under the measured ones (in Carrier and Wei, arXiv:cond-mat/0403409), while its gaps are usually too narrow, and its spin splittings have had only one test against measurement (Sakano et al., arXiv:1205.3005)."}, "notes": ["The bands, and so the gap, were made self-consistent with spin–orbit coupling, with no atom moved.", "The crystal has an inversion, which with time reversal keeps every level twofold, so no band's spins are split.", "The remaining notes are on the crystal's structure and ground state.", "The gap of a halide in r²SCAN is typically 25 to 35% too narrow, by our tests."], "values": {"r²SCAN_gap_without_the_coupling_eV": 3.41, "r²SCAN_gap_with_the_coupling_eV": 3.4, "valence_top_at": "W", "conduction_bottom_at": "L", "valence_spin_splitting_meV": 0, "valence_spin_splitting_coefficient_α_eV_Å": 0, "conduction_spin_splitting_meV": 0, "conduction_spin_splitting_coefficient_α_eV_Å": 0}, "structure": {"cell": {"a": 11.068}, "sites": [["Li", "24d", 0, 0.25, 0.25], ["Ge", "4a", 0, 0, 0], ["Br", "8c", 0.25, 0.25, 0.25], ["Br", "24e", 0.2518, 0, 0]], "relaxed_in": "r²SCAN", "starting_structure": "a calculated one from the Alexandria database"}, "ground_state": {"method": "r²SCAN", "program": "dft", "energy_above_hull_meV_per_atom": 18, "magnetic_order": "none"}, "notes_on_the_results": {"notes": ["Without the coupling, neither edge is a threefold level that lies clear of the other bands, so no split-off energy is given."]}, "run_times": {"this_property": ["r²SCAN+SOC single point with band energies (15 atoms, 3×3×3 k-mesh, with a search for the band edges over many further k-points): 3 s on 16 vCPUs (AMD EPYC)."]}}